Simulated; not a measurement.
{"formula": "Sc2OCl2", "space_group": "C2/m", "property": "effective masses", "method": {"name": "r²SCAN+rVV10 without spin–orbit coupling or phonons, as the bare bands' conductivity masses, averaged over each edge's carriers at 300 K", "program": "The DFT code and BoltzTraP2 26.3.1"}, "notes": ["The layers lie in the bc plane.", "A carrier's mass is the harmonic mean over directions.", "The distance to the next band is the least at one k-point, among the states within 0.1 eV of the edge.", "A density-of-states mass is that of one band with both spins which would hold as many carriers.", "The moments are held in their order, which a real crystal may have lost at 300 K. Another order, even of nearly the same energy, can halve or double a heavy mass.", "Coordinates of k are in the reciprocal axes of the conventional cell.", "The remaining notes are on the crystal's structure and ground state.", "r²SCAN+rVV10 can choose the wrong magnetic order, or give one to a crystal that really has none."], "caution": "Some of these results are doubtful; see the notes after them.", "structure": {"cell": {"a": 17.978, "b": 3.545, "c": 6.177, "beta": 96.58}, "sites": [["Sc", "4i", 0.1753, 0, 0.3844], ["Sc", "4i", 0.3219, 0, 0.0936], ["O", "4i", 0.2071, 0, 0.0776], ["Cl", "4i", 0.0898, 0, 0.6917], ["Cl", "4i", 0.4182, 0, 0.798]], "relaxed_in": "r²SCAN+rVV10", "starting_structure": "a calculated one from the Alexandria database"}, "values": {"electron_mass_mₑ": 6.1, "electron_masses_by_direction_mₑ": {"at 10° from c": 3.8, "along b": 7.0, "at 10° from the normal to the bc plane": 12}, "electron_mass_within_layers_mₑ": 5.0, "electron_density_of_states_mass_mₑ": 4.7, "effective_density_of_conduction_states_at_300_K_per_cm3": 2.6e+20, "conduction_bottom_at": "near k = (0.78, 0, −0.31)", "distance_to_the_next_conduction_band_of_its_spin_eV": 0.03, "distance_to_the_conduction_bottom_of_the_other_spin_eV": 0.09, "hole_mass_mₑ": 2.9, "hole_masses_by_direction_mₑ": {"at 5° from the normal to the ab plane": 1.9, "along b": 2.6, "at 5° from a": 7.8}, "hole_mass_within_layers_mₑ": 2.2, "hole_density_of_states_mass_mₑ": 4.1, "effective_density_of_valence_states_at_300_K_per_cm3": 2.1e+20, "valence_top_at": "near k = (1, 0.27, −0.5)", "distance_to_the_next_valence_band_of_its_spin_eV": 0.74, "distance_to_the_valence_top_of_the_other_spin_eV": 0.36}, "ground_state": {"method": "r²SCAN+rVV10", "program": "dft", "energy_above_hull_meV_per_atom": 13, "magnetic_order": "ferrimagnetic", "kind_of_order_is_decided_in_this_method": false}, "notes_on_the_results": {"notes": ["HSE06 puts the conduction bottom at zone-boundary point k = (0, 0, 0.5), so the electrons' masses may differ from these.", "HSE06 puts the valence top at zone-boundary point k = (1, 0, −0.5), so the holes' masses may differ from these.", "The gap of these bands, 0.33 eV, is well under HSE06's, 0.59, so their edges may be other states than the real ones, or have other shapes.", "The remaining notes are on the crystal's structure and ground state.", "The magnetic order is undecided, since a rougher run with opposed spins, which are slight within the atomic spheres, ended near or below parallel spins and wasn't followed up.", "In r²SCAN+rVV10, a gap as narrow as this crystal's is often half the real one, or less."], "on_the_method": {"known_error": "We have no test on magnets or on bands as narrow as its electrons', whose masses depend strongly on the functional, and whose real carriers often hop as small polarons."}}, "run_times": {"this_property": ["r²SCAN+rVV10 single point with band energies, 6 runs (10 atoms, 288 k-points, spin-polarised): from 19 s (bands at 2 k-points) to 39 s (bands at 295 k-points) on 16 vCPUs (AMD EPYC), summing to 2.6 min.", "BoltzTraP2, band interpolation and Boltzmann transport (10 atoms, 7 bands, 597 irreducible k-points): 9 s on 4 vCPUs (AMD EPYC).", "Together these used 43 vCPU-minutes."]}}